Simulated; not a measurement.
{"material": "P-6m2 WN(0001) on Fm-3m Pd(111)", "family": "joints between two conductors", "design": {"substrate": "Pd", "film": "WN", "fit": 1}, "method": "One abrupt interface between two stoichiometric slabs in vacuum, at 0 K, with the film strained to the substrate. Indices are on the axes of each space group's standard setting. Each crystal was relaxed beforehand in r²SCAN+rVV10 in VASP. The learned potential PET-MAD ranked its faces and endings, and with D3 chose the arrangement, and but for magnetic metals and some other magnets set the film's thinning and inner displacements and each slab's far face, which DFT holds as they are. r²SCAN+rVV10 in our DFT code (PAW, 480 eV, dipole correction) relaxed up to 6 Å on each side of the interface, and the same atoms of each slab alone, for up to three pairs of endings. The values are those of the pair with the highest work of separation less the cost of its two cuts, which is the potential's less what the bare slabs gain in DFT.", "check_against_measurements": {"summary": "The works were compared with published values for 30 pairs. The 6 pairs of solid elements, whose values rest on estimated surface energies, were 0.27 J/m² off (root mean square), but the 24 of a metal on a carbide, nitride or boride, mostly measured as liquid drops and then raised by 28% (the median by which the solid metals' calculated surface energies exceed their liquids' measured surface tensions), were 1.3 J/m² too high on average, and their differences hardly beat predicting none (1.15 against 1.26 J/m²). The work functions of 41 faces, nearly all of elements, were 0.31 eV off, and 0.11 eV too low on average. Works between other compounds, and the distance, are unchecked. About a fifth of the library was added after this comparison: most of its magnets, ordered alloys and semimetals, every crystal of over 24 atoms, and those with Pr, Nd or a noble gas.", "properties": {"work of separation": {"bar": "missed, with an error in a change of 1.18 J/m², against a bar of 0.45 and 1.44 for predicting no change", "least_change_taken_as_resolved": "1.45 J/m²"}, "contact potential": {"bar": "missed, with an error in a change of 0.41 eV, against a bar of 0.30 and 0.82 for predicting no change", "least_change_taken_as_resolved": "0.45 eV"}}}, "warnings": ["Nothing tests how far the two crystals would react in time, or whether this interface could be grown. Other faces, endings or oxygen contents can give very different values."], "substrate": {"formula": "Pd", "space_group": "Fm-3m", "lattice_lengths_A": [3.897, 3.897, 3.897], "face": "(111)", "cells_in_the_ending": 1, "outer_planes_before_relaxing": "Pd, Pd at 2.3 Å", "bare_work_function_eV": 5.31}, "film": {"formula": "WN", "space_group": "P-6m2", "lattice_lengths_A": [2.845, 2.845, 2.888], "face": "(0001)", "cells_in_the_ending": 1, "outer_planes_before_relaxing": "W, N at 1.4 Å, W at 2.9 Å", "on_the_relaxed_bare_face": "each element's outermost atom lies at a depth of 0.0 Å for W and 1.5 Å for N", "note": "The lattice lengths are the unstrained crystal's, and the bare levels the strained film's.", "bare_work_function_eV": 5.45}, "fit": "1 cell of WN(0001) on 1 of Pd(111), with [2-1-10] along [10-1], in 6.6 Å² and 14 atoms; the film is strained by −3.1% and −3.1% in the plane and +2.4% along its normal", "values": {"work_of_separation_J_per_m2": 6.17, "shortest_distance_across_A": 2.7, "contact_potential_eV": 0.14}, "standard_errors": {}, "definitions": {"work_of_separation_J_per_m2": "The energy to part the interface into two relaxed slabs, with the film still strained.", "shortest_distance_across_A": "The shortest distance between an atom of the substrate and one of the film.", "contact_potential_eV": "The film's work function less the substrate's, on the bare faces that join."}, "search": ["the learned potential PET-MAD, with D3's dispersion, relaxed 32 placings of 2 pairs of endings, and has a work of separation of 6.05 J/m² for this one", "WN ends, before relaxing and in one cell of its face, in W, N at 1.4 Å, W at 2.9 Å"], "other_endings": [], "bonding": "shortest distance across 2.70 Å (W–Pd, the film's atom first); contacts within 1.17 times their covalent radii and 0.7 Å of both atoms' shortest: W–Pd 45.6 per nm² at 2.70 Å", "structure": {"cell_A": [[2.756, 0.0, 0.0], [-1.378, 2.387, 0.0], [0.0, 0.0, 38.4]], "symbols": "Pd Pd Pd Pd Pd Pd N W N W N W N W", "substrate_atoms": 6, "positions_from_the_learned_potential_A": [[1.38, 0.8, 7.52], [0.0, 1.59, 9.77], [-1.38, 2.39, 12.0], [1.38, 0.8, 14.23], [0.01, 1.6, 16.48], [0.01, 0.01, 18.73], [0.0, 0.02, 30.88], [0.0, 1.61, 29.71], [0.0, 0.02, 28.19], [0.0, 1.61, 26.78], [0.0, 0.02, 25.32], [0.01, 1.61, 23.85], [0.0, 0.02, 22.42], [0.01, 1.6, 20.93]], "relaxed_positions_A": [[1.38, 0.8, 7.52], [0.0, 1.59, 9.77], [-1.38, 2.39, 12.0], [1.37, 0.8, 14.24], [-0.0, 1.6, 16.49], [-0.0, 0.01, 18.78], [0.01, 0.01, 30.93], [0.01, 1.6, 29.76], [0.01, 0.01, 28.23], [0.01, 1.6, 26.83], [0.0, 0.01, 25.35], [0.0, 1.6, 23.88], [-0.0, 0.01, 22.42], [0.0, 1.6, 20.96]], "largest_force_eV_per_A": 0.02}, "run_times": ["structure search with the learned potential PET-MAD and D3 (14 atoms): 69 s on 16 vCPUs (AMD EPYC).", "r²SCAN+rVV10 relaxation of a slab in our DFT code, 3 runs (6 to 14 atoms): 15 to 30 s each on 16 vCPUs (AMD EPYC).", "r²SCAN+rVV10 single point of a slab in our DFT code, 3 runs (6 to 14 atoms): 7 to 23 s each on 16 vCPUs (AMD EPYC)."]}